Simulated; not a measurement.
{"formula": "Sr2CrO4Cl", "space_group": "Pbcm", "property": "band gap", "method": {"name": "HSE06, without phonons or spin–orbit coupling", "program": "dft", "known_error": "In our tests on 44 magnetic insulators of 3d metals, HSE06 missed the measured gap, mostly an edge of absorption, by 0.7 eV on average, and was usually too wide."}, "notes": ["The least direct gap is taken within one spin.", "HSE06's band edges were sought on its k-mesh, at points where the ground state's bands lie at or near their edges, and where its own levels pointed to a narrower gap. So a place that symmetry doesn't fix is usually taken from those bands, and is only rough.", "HSE06 can hold up moments and open a false gap in a compound that is really a metal, as many with one d electron or a mixed valence are.", "Coordinates of k are in the reciprocal axes of the conventional cell.", "The remaining notes are on the crystal's structure and ground state.", "r²SCAN+U can choose the wrong magnetic order, or give one to a crystal that really has none."], "caution": "The crystal's structure or ground state is in some doubt; see the notes after the results.", "structure": {"cell": {"a": 6.515, "b": 7.472, "c": 11.429}, "sites": [["Sr", "4c", 0.1216, 0.25, 0], ["Sr", "4d", 0.3651, 0.534, 0.25], ["Cr", "4c", 0.6238, 0.25, 0], ["Cl", "4d", 0.023, 0.8283, 0.25], ["O", "8e", 0.2175, 0.5773, 0.0327], ["O", "8e", 0.4648, 0.2317, 0.6178]], "relaxed_in": "r²SCAN+U (U = 1 eV on Cr)", "starting_structure": "a calculated one from the Materials Project"}, "values": {"band_gap_eV": 2.38, "gap_type": "indirect, but nearly direct", "valence_top_at": "near k = (0.5, 0.35, 0)", "conduction_bottom_at": "zone-boundary point k = (0.5, 0, 0)", "least_direct_gap_eV": 2.4, "least_direct_gap_at": "zone-boundary point k = (0.5, 0, 0)", "sizes_of_the_largest_moments_within_atomic_spheres_μB": {"Cr": 0.77}}, "ground_state": {"method": "r²SCAN+U", "program": "dft", "energy_above_hull_meV_per_atom": 0, "band_gap_eV": 0.6, "magnetic_order": "ferromagnetic", "kind_of_order_is_decided_in_this_method": false}, "notes_on_the_results": {"notes": ["At their nearest, the two edges' k-points lie 0.30 Å⁻¹ apart.", "Both edges belong to the majority spin.", "The remaining notes are on the crystal's structure and ground state.", "The magnetic order is undecided, since the lowest states are too close to rank with confidence.", "The gap depends on the order: in r²SCAN+U and on the same k-points, another state, with opposed spins and no net moment, has a gap that is 0.07 eV wider."]}, "run_times": {"this_property": ["HSE06 single point with band energies (32 atoms, 18 k-points, bands at 8 k-points, spin-polarised): 2.5 min on 16 vCPUs (AMD EPYC)."]}}